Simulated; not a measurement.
{"formula": "Y2Zr2O5Se2", "space_group": "I4/mmm", "property": "spin–orbit splittings at the band edges", "method": {"name": "r²SCAN with spin–orbit coupling", "program": "dft", "known_error": "In our tests on 11 semiconductors with no atom heavier than tellurium, r²SCAN's split-off energies were typically 5% under the measured ones (in Carrier and Wei, arXiv:cond-mat/0403409), while its gaps are usually too narrow, and its spin splittings have had only one test against measurement (Sakano et al., arXiv:1205.3005)."}, "notes": ["The bands, and so the gap, were made self-consistent with spin–orbit coupling, with no atom moved.", "The crystal has an inversion, which with time reversal keeps every level twofold, so no band's spins are split.", "The remaining notes are on the crystal's structure and ground state.", "The gap in r²SCAN is typically 20 to 30% too narrow, by our tests."], "caution": "Some of these results are doubtful; see the notes after them.", "values": {"r²SCAN_gap_without_the_coupling_eV": 2.09, "r²SCAN_gap_with_the_coupling_eV": 1.95, "valence_top_at": "Γ", "conduction_bottom_at": "Γ", "valence_spin_splitting_meV": 0, "valence_spin_splitting_coefficient_α_eV_Å": 0, "conduction_spin_splitting_meV": 0, "conduction_spin_splitting_coefficient_α_eV_Å": 0}, "structure": {"cell": {"a": 3.957, "c": 24.482}, "sites": [["Y", "4e", 0, 0, 0.3334], ["Zr", "4e", 0, 0, 0.08], ["O", "2a", 0, 0, 0], ["O", "8g", 0, 0.5, 0.1044], ["Se", "4e", 0, 0, 0.2069]], "relaxed_in": "r²SCAN", "starting_structure": "a calculated one from the Alexandria database"}, "ground_state": {"method": "r²SCAN", "program": "dft", "energy_above_hull_meV_per_atom": 43, "magnetic_order": "none"}, "notes_on_the_results": {"notes": ["Without the coupling, the valence edge at Γ has three levels within 561 meV. With it, the second pair of levels there lies 222 meV lower than the first, and the third 763 meV lower. The closest fit to one threefold level has a split-off energy of 395 meV. That doesn't count as a value, since levels so far apart may be unrelated, and fit by chance.", "Without the coupling, the conduction edge isn't a threefold level that lies clear of the other bands, so it gets no split-off energy."]}, "run_times": {"this_property": ["r²SCAN+SOC single point with band energies (11 atoms, 49 k-points, with a search for the band edges over many further k-points): 14 s on 16 vCPUs (AMD EPYC)."]}}